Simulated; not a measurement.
{"formula": "MnTeO4", "space_group": "P2/c", "property": "magnetocrystalline anisotropy and orbital moments", "method": {"name": "r²SCAN with spin–orbit coupling, in the projected form, by second variation", "program": "dft", "known_error": "On insulators with first-row d³ or high-spin d⁵ ions in our tests, it missed the measured anisotropy by up to 0.35 meV per magnetic atom. On eight of those in the DFT code, second variation missed by up to 0.13 meV, which was half of that crystal's measured value, and gave the wrong sign for one with a tiny anisotropy. r²SCAN has no unique form for spins that can tilt. On 60 random magnets with small cells, in the DFT code but with older PAW data and coarser k-meshes, the spin–orbit part in its multicollinear form, which we trust less, differed from the projected form's by a median of 21%, and had the other sign for 6. In the projected form, second variation came within 10% of self-consistent runs for 56 of the 58 of those that had both."}, "notes": ["The anisotropy is for 0 K, and includes the dipolar energy.", "The remaining notes are on the crystal's structure and ground state.", "In our tests on oxides of divalent Mn or Ni, the gap in r²SCAN with a U was mostly too narrow, by up to 1.8 eV.", "r²SCAN+U can choose the wrong magnetic order, or give one to a crystal that really has none."], "caution": "Some of these results are doubtful; see the notes after them.", "structure": {"cell": {"a": 4.849, "b": 5.718, "c": 5.123, "beta": 93.62}, "sites": [["Mn", "2e", 0, 0.1578, 0.25], ["Te", "2f", 0.5, 0.6615, 0.25], ["O", "4g", 0.2449, 0.1283, 0.602], ["O", "4g", 0.2881, 0.3974, 0.0619]], "relaxed_in": "r²SCAN+U (U = 1.7 eV on Mn)", "starting_structure": "a calculated one from the Open Quantum Materials Database"}, "values": {"anisotropy_constant_MJ_per_m3": 0.19, "anisotropy_energy_meV_per_magnetic_atom": 0.084, "easy_axis": "[1 0 0.48]", "hard_axis": "[−0.48 0 1]", "direction_is_clear_of_the_known_error": false}, "ground_state": {"method": "r²SCAN+U", "program": "dft", "energy_above_hull_meV_per_atom": 24, "magnetic_order": "antiferromagnetic"}, "notes_on_the_results": {"notes": ["In the calculated order, spins are opposed in all of the Mn–Mn pairs at 3.13 Å. The real crystal's pattern can be another.", "Spin–orbit coupling is added to the collinear state by second variation. In r²SCAN the spin moments within atomic spheres are Mn ±4.12 μB. This calculation leaves out the U, so its moments and gap differ from the ground state's.", "The easiest direction comes out as [1 0 0.48]. Spins along b cost 0.084 meV per magnetic atom more, and along [−0.48 0 1], the hardest, 0.115. The barrier between the first two is K = 0.190 MJ/m³, to within about 0.002 from the k-points and their smearing. In our tests on insulators semilocal functionals have missed by as much as this K, so which direction is easiest is in some doubt.", "In meV per magnetic atom, the energy along b less that along [1 0 0.48] is made of +0.040 from spin–orbit coupling in second variation and +0.044 from the dipolar fields between the atoms (without a sample's shape). Half the change in each element's spin–orbit energy is Mn +0.030, Te +0.013, O −0.002. That splits what two elements cause together equally between them, and would add up to the first part if second order were exact.", "Orbital moments projected on orthogonalised (Löwdin) atomic orbitals are all under 0.002 μB.", "The dipolar part is summed over the spin density of the run without spin–orbit coupling. It leaves out each atom's field on itself, taking an atom to be all the points that lie nearest to it. With touching spheres as the atoms, it would be +0.037 meV per magnetic atom, in place of +0.044.", "In its projected form, r²SCAN sees the spin density only along the direction that is being tested, so a tilt of the spins away from that direction has no exchange field.", "The finest k-mesh has 2,304 points, with a smearing of 0.1 eV. The directions are compared by their free energies at that smearing. The PAW data and the cutoff, of 594 eV, are the defaults of the DFT code."]}, "run_times": {"this_property": ["r²SCAN single point, 2 runs (12 atoms, spin-polarised): 27 s (108 k-points) and 78 s (288 k-points) on 4 vCPUs (Intel Xeon).", "NumPy and SciPy, dipolar sum over the spin density: 8 s on 4 vCPUs (Intel Xeon).", "r²SCAN single point with force-theorem magnetic anisotropy, continued from the converged state (12 atoms, 288 k-points, 2,304-point k-mesh for the non-self-consistent bands, spin-polarised): 12 min on 4 vCPUs (Intel Xeon).", "Together these used 58 vCPU-minutes."]}}